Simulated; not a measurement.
{"formula": "SrV2(P2O7)2", "space_group": "P-1", "property": "shifts of the vibrations at Γ with pressure", "method": {"name": "harmonic modes at Γ, from force constants by displacements in r²SCAN+U, in cells with 2% less and more volume, with the shape and atoms relaxed, in the same magnetic order", "program": "The DFT code, with our own scripts for the modes and their slopes", "known_error": "We haven't tested a magnet's slopes against measurement, but in 14 insulators without moments, half of 62 measured slopes, all under 10 cm⁻¹ per GPa, were met within 0.4."}, "notes": ["A Grüneisen parameter is −d ln ν/d ln V, and a slope is that times the frequency over the bulk modulus, both at zero pressure and 0 K.", "Under 50 cm⁻¹ neither a Grüneisen parameter nor a slope counts as a value, since a small error in the forces can change them much.", "In our tests, two codes' Grüneisen parameters differed by up to 0.15 for lines above 170 cm⁻¹, and mostly by up to 0.4 for those from 90 to 150, and none under 90 was compared. For a line near 90 cm⁻¹ that pressure softens fast, they were −5.9 and −4.4.", "Polar modes are taken at their transverse frequencies.", "The cell's angles change too, so the axes' changes needn't add up to the volume's.", "The remaining notes are on the crystal's structure and ground state.", "In our tests on oxides, the gap in r²SCAN with a U missed measured ones by 0.5 eV on average, and was about as often too wide as too narrow.", "r²SCAN+U can choose the wrong magnetic order, or give one to a crystal that really has none."], "caution": "The crystal's structure or ground state is in some doubt; see the notes after the results.", "values": {"highest_mode_slope_cm-1_per_GPa": null, "highest_mode_gruneisen_parameter": null, "least_gruneisen_parameter_of_modes_from_50_cm-1": null, "modes": [{"frequency_cm-1": 48, "symmetry": "Au", "allowed_in": "infrared", "gruneisen_parameter": null, "slope_cm-1_per_GPa": null, "kinetic_energy_and_motion": "Sr 81%"}, {"frequency_cm-1": 91, "symmetry": "Au", "allowed_in": "infrared", "gruneisen_parameter": null, "slope_cm-1_per_GPa": null, "kinetic_energy_and_motion": "Sr 57%, O 29%"}, {"frequency_cm-1": 94, "symmetry": "Ag", "allowed_in": "Raman", "gruneisen_parameter": null, "slope_cm-1_per_GPa": null, "kinetic_energy_and_motion": "O 76%, P 24%"}, {"frequency_cm-1": 121, "symmetry": "Au", "allowed_in": "infrared", "gruneisen_parameter": 1.6, "slope_cm-1_per_GPa": 3.0, "kinetic_energy_and_motion": "Sr 44%, O 33%, V 17%"}, {"frequency_cm-1": 131, "symmetry": "Au", "allowed_in": "infrared", "gruneisen_parameter": 0.6, "slope_cm-1_per_GPa": 1.2, "kinetic_energy_and_motion": "O 59%, Sr 23%"}, {"frequency_cm-1": 134, "symmetry": "Ag", "allowed_in": "Raman", "gruneisen_parameter": 3.0, "slope_cm-1_per_GPa": 6.2, "kinetic_energy_and_motion": "O 85%, P 15%; bends P₂O₇ groups"}, {"frequency_cm-1": 150, "symmetry": "Ag", "allowed_in": "Raman", "gruneisen_parameter": null, "slope_cm-1_per_GPa": null, "kinetic_energy_and_motion": "O 92%; turns P₂O₇ groups"}, {"frequency_cm-1": 181, "symmetry": "Ag", "allowed_in": "Raman", "gruneisen_parameter": 0.5, "slope_cm-1_per_GPa": 1.4, "kinetic_energy_and_motion": "O 82%, P 18%"}, {"frequency_cm-1": 185, "symmetry": "Au", "allowed_in": "infrared", "gruneisen_parameter": 1.39, "slope_cm-1_per_GPa": 4.0, "kinetic_energy_and_motion": "O 54%, Sr 17%, P 16%"}, {"frequency_cm-1": 195, "symmetry": "Ag", "allowed_in": "Raman", "gruneisen_parameter": 0.93, "slope_cm-1_per_GPa": 2.8, "kinetic_energy_and_motion": "O 76%, P 24%; shifts P₂O₇ groups"}, {"frequency_cm-1": 197, "symmetry": "Au", "allowed_in": "infrared", "gruneisen_parameter": 1.29, "slope_cm-1_per_GPa": 3.9, "kinetic_energy_and_motion": "O 77%"}, {"frequency_cm-1": 213, "symmetry": "Ag", "allowed_in": "Raman", "gruneisen_parameter": 1.54, "slope_cm-1_per_GPa": 5.1, "kinetic_energy_and_motion": "O 81%, P 19%"}, {"frequency_cm-1": 213, "symmetry": "Au", "allowed_in": "infrared", "gruneisen_parameter": 0.37, "slope_cm-1_per_GPa": 1.2, "kinetic_energy_and_motion": "O 77%, V 16%"}, {"frequency_cm-1": 231, "symmetry": "Au", "allowed_in": "infrared", "gruneisen_parameter": 0.26, "slope_cm-1_per_GPa": 0.9, "kinetic_energy_and_motion": "O 66%, V 25%"}, {"frequency_cm-1": 236, "symmetry": "Au", "allowed_in": "infrared", "gruneisen_parameter": 0.4, "slope_cm-1_per_GPa": 1.5, "kinetic_energy_and_motion": "O 77%; bends P₂O₇ groups"}, {"frequency_cm-1": 251, "symmetry": "Ag", "allowed_in": "Raman", "gruneisen_parameter": 0.78, "slope_cm-1_per_GPa": 3.0, "kinetic_energy_and_motion": "O 84%, P 16%; bends P₂O₇ groups"}, {"frequency_cm-1": 254, "symmetry": "Ag", "allowed_in": "Raman", "gruneisen_parameter": null, "slope_cm-1_per_GPa": null, "kinetic_energy_and_motion": "O 79%, P 21%; bends P₂O₇ groups"}, {"frequency_cm-1": 261, "symmetry": "Au", "allowed_in": "infrared", "gruneisen_parameter": 0.39, "slope_cm-1_per_GPa": 1.6, "kinetic_energy_and_motion": "V 50%, O 40%"}, {"frequency_cm-1": 275, "symmetry": "Au", "allowed_in": "infrared", "gruneisen_parameter": 0.28, "slope_cm-1_per_GPa": 1.2, "kinetic_energy_and_motion": "V 65%, O 31%"}, {"frequency_cm-1": 299, "symmetry": "Au", "allowed_in": "infrared", "gruneisen_parameter": 0.06, "slope_cm-1_per_GPa": 0.3, "kinetic_energy_and_motion": "V 50%, O 44%"}, {"frequency_cm-1": 306, "symmetry": "Au", "allowed_in": "infrared", "gruneisen_parameter": 1.0, "slope_cm-1_per_GPa": 4.7, "kinetic_energy_and_motion": "O 67%, V 24%; bends P₂O₇ groups"}, {"frequency_cm-1": 317, "symmetry": "Ag", "allowed_in": "Raman", "gruneisen_parameter": 0.89, "slope_cm-1_per_GPa": 4.3, "kinetic_energy_and_motion": "O 92%"}, {"frequency_cm-1": 336, "symmetry": "Au", "allowed_in": "infrared", "gruneisen_parameter": 1.44, "slope_cm-1_per_GPa": 7.5, "kinetic_energy_and_motion": "V 55%, O 42%; stretches V–O"}, {"frequency_cm-1": 350, "symmetry": "Au", "allowed_in": "infrared", "gruneisen_parameter": 1.29, "slope_cm-1_per_GPa": 7.0, "kinetic_energy_and_motion": "V 60%, O 34%"}, {"frequency_cm-1": 353, "symmetry": "Ag", "allowed_in": "Raman", "gruneisen_parameter": 0.17, "slope_cm-1_per_GPa": 0.9, "kinetic_energy_and_motion": "O 84%, P 16%; bends P₂O₇ groups"}, {"frequency_cm-1": 374, "symmetry": "Au", "allowed_in": "infrared", "gruneisen_parameter": 0.59, "slope_cm-1_per_GPa": 3.4, "kinetic_energy_and_motion": "O 69%; bends P₂O₇ groups"}, {"frequency_cm-1": 394, "symmetry": "Ag", "allowed_in": "Raman", "gruneisen_parameter": 0.31, "slope_cm-1_per_GPa": 1.9, "kinetic_energy_and_motion": "O 86%; bends P₂O₇ groups"}, {"frequency_cm-1": 406, "symmetry": "Au", "allowed_in": "infrared", "gruneisen_parameter": 0.44, "slope_cm-1_per_GPa": 2.7, "kinetic_energy_and_motion": "O 73%, V 22%; bends P₂O₇ groups"}, {"frequency_cm-1": 414, "symmetry": "Ag", "allowed_in": "Raman", "gruneisen_parameter": null, "slope_cm-1_per_GPa": null, "kinetic_energy_and_motion": "O 95%; bends P₂O₇ groups"}, {"frequency_cm-1": 443, "symmetry": "Au", "allowed_in": "infrared", "gruneisen_parameter": 0.34, "slope_cm-1_per_GPa": 2.4, "kinetic_energy_and_motion": "O 76%, V 17%; bends P₂O₇ groups"}, {"frequency_cm-1": 451, "symmetry": "Au", "allowed_in": "infrared", "gruneisen_parameter": 1.32, "slope_cm-1_per_GPa": 9.2, "kinetic_energy_and_motion": "O 80%, V 17%; bends P₂O₇ groups"}, {"frequency_cm-1": 457, "symmetry": "Ag", "allowed_in": "Raman", "gruneisen_parameter": 0.61, "slope_cm-1_per_GPa": 4.3, "kinetic_energy_and_motion": "O 94%; bends P₂O₇ groups"}, {"frequency_cm-1": 489, "symmetry": "Ag", "allowed_in": "Raman", "gruneisen_parameter": 0.39, "slope_cm-1_per_GPa": 3.0, "kinetic_energy_and_motion": "O 74%, P 26%; bends P₂O₇ groups"}, {"frequency_cm-1": 490, "symmetry": "Au", "allowed_in": "infrared", "gruneisen_parameter": 0.44, "slope_cm-1_per_GPa": 3.3, "kinetic_energy_and_motion": "O 72%, P 20%; bends P₂O₇ groups"}, {"frequency_cm-1": 517, "symmetry": "Ag", "allowed_in": "Raman", "gruneisen_parameter": 0.19, "slope_cm-1_per_GPa": 1.5, "kinetic_energy_and_motion": "O 73%, P 27%; bends P₂O₇ groups"}, {"frequency_cm-1": 532, "symmetry": "Ag", "allowed_in": "Raman", "gruneisen_parameter": 0.09, "slope_cm-1_per_GPa": 0.8, "kinetic_energy_and_motion": "O 72%, P 28%; bends P₂O₇ groups"}, {"frequency_cm-1": 532, "symmetry": "Au", "allowed_in": "infrared", "gruneisen_parameter": 0.2, "slope_cm-1_per_GPa": 1.6, "kinetic_energy_and_motion": "O 72%, P 21%; bends P₂O₇ groups"}, {"frequency_cm-1": 550, "symmetry": "Au", "allowed_in": "infrared", "gruneisen_parameter": 0.26, "slope_cm-1_per_GPa": 2.2, "kinetic_energy_and_motion": "O 57%, P 29%; bends P₂O₇ groups"}, {"frequency_cm-1": 569, "symmetry": "Ag", "allowed_in": "Raman", "gruneisen_parameter": 0.16, "slope_cm-1_per_GPa": 1.4, "kinetic_energy_and_motion": "O 83%, P 17%; bends P₂O₇ groups"}, {"frequency_cm-1": 579, "symmetry": "Au", "allowed_in": "infrared", "gruneisen_parameter": 0.35, "slope_cm-1_per_GPa": 3.1, "kinetic_energy_and_motion": "O 69%, P 20%; bends P₂O₇ groups"}, {"frequency_cm-1": 581, "symmetry": "Ag", "allowed_in": "Raman", "gruneisen_parameter": 0.39, "slope_cm-1_per_GPa": 3.5, "kinetic_energy_and_motion": "O 72%, P 28%; bends P₂O₇ groups"}, {"frequency_cm-1": 608, "symmetry": "Au", "allowed_in": "infrared", "gruneisen_parameter": 0.37, "slope_cm-1_per_GPa": 3.5, "kinetic_energy_and_motion": "O 63%, P 25%; bends P₂O₇ groups"}, {"frequency_cm-1": 624, "symmetry": "Ag", "allowed_in": "Raman", "gruneisen_parameter": 0.23, "slope_cm-1_per_GPa": 2.2, "kinetic_energy_and_motion": "O 74%, P 26%; bends P₂O₇ groups"}, {"frequency_cm-1": 632, "symmetry": "Au", "allowed_in": "infrared", "gruneisen_parameter": 0.41, "slope_cm-1_per_GPa": 4.0, "kinetic_energy_and_motion": "O 69%, P 24%; bends P₂O₇ groups"}, {"frequency_cm-1": 745, "symmetry": "Au", "allowed_in": "infrared", "gruneisen_parameter": 0.14, "slope_cm-1_per_GPa": 1.6, "kinetic_energy_and_motion": "P 57%, O 41%; stretches P–O symmetrically"}, {"frequency_cm-1": 763, "symmetry": "Ag", "allowed_in": "Raman", "gruneisen_parameter": 0.27, "slope_cm-1_per_GPa": 3.1, "kinetic_energy_and_motion": "O 50%, P 50%; stretches P–O symmetrically"}, {"frequency_cm-1": 934, "symmetry": "Ag", "allowed_in": "Raman", "gruneisen_parameter": null, "slope_cm-1_per_GPa": null, "kinetic_energy_and_motion": "O 79%, P 21%; stretches P–O"}, {"frequency_cm-1": 938, "symmetry": "Au", "allowed_in": "infrared", "gruneisen_parameter": 0.34, "slope_cm-1_per_GPa": 5.0, "kinetic_energy_and_motion": "O 80%, P 20%; stretches P–O"}, {"frequency_cm-1": 994, "symmetry": "Ag", "allowed_in": "Raman", "gruneisen_parameter": null, "slope_cm-1_per_GPa": null, "kinetic_energy_and_motion": "O 69%, P 31%; stretches P–O antisymmetrically"}, {"frequency_cm-1": 996, "symmetry": "Au", "allowed_in": "infrared", "gruneisen_parameter": 0.37, "slope_cm-1_per_GPa": 5.7, "kinetic_energy_and_motion": "O 68%, P 32%; stretches P–O"}, {"frequency_cm-1": 1021, "symmetry": "Au", "allowed_in": "infrared", "gruneisen_parameter": 0.29, "slope_cm-1_per_GPa": 4.6, "kinetic_energy_and_motion": "O 72%, P 27%; stretches P–O antisymmetrically"}, {"frequency_cm-1": 1037, "symmetry": "Ag", "allowed_in": "Raman", "gruneisen_parameter": null, "slope_cm-1_per_GPa": null, "kinetic_energy_and_motion": "O 80%, P 20%; stretches P–O"}, {"frequency_cm-1": 1042, "symmetry": "Ag", "allowed_in": "Raman", "gruneisen_parameter": null, "slope_cm-1_per_GPa": null, "kinetic_energy_and_motion": "O 61%, P 39%; stretches P–O antisymmetrically"}, {"frequency_cm-1": 1045, "symmetry": "Au", "allowed_in": "infrared", "gruneisen_parameter": 0.19, "slope_cm-1_per_GPa": 3.0, "kinetic_energy_and_motion": "O 71%, P 29%; stretches P–O antisymmetrically"}, {"frequency_cm-1": 1089, "symmetry": "Au", "allowed_in": "infrared", "gruneisen_parameter": 0.1, "slope_cm-1_per_GPa": 1.7, "kinetic_energy_and_motion": "O 72%, P 27%; stretches P–O"}, {"frequency_cm-1": 1107, "symmetry": "Ag", "allowed_in": "Raman", "gruneisen_parameter": 0.06, "slope_cm-1_per_GPa": 1.1, "kinetic_energy_and_motion": "O 80%, P 20%; stretches P–O"}, {"frequency_cm-1": 1140, "symmetry": "Ag", "allowed_in": "Raman", "gruneisen_parameter": null, "slope_cm-1_per_GPa": null, "kinetic_energy_and_motion": "O 64%, P 36%; stretches P–O antisymmetrically"}, {"frequency_cm-1": 1142, "symmetry": "Au", "allowed_in": "infrared", "gruneisen_parameter": null, "slope_cm-1_per_GPa": null, "kinetic_energy_and_motion": "O 64%, P 36%; stretches P–O antisymmetrically"}, {"frequency_cm-1": 1163, "symmetry": "Au", "allowed_in": "infrared", "gruneisen_parameter": 0.23, "slope_cm-1_per_GPa": 4.1, "kinetic_energy_and_motion": "O 65%, P 35%; stretches P–O antisymmetrically"}, {"frequency_cm-1": 1250, "symmetry": "Ag", "allowed_in": "Raman", "gruneisen_parameter": null, "slope_cm-1_per_GPa": null, "kinetic_energy_and_motion": "O 63%, P 37%; stretches P–O antisymmetrically"}], "bulk_modulus_GPa": 65, "percent_change_of_axes_for_1_percent_of_volume": {"a": 0.3, "b": -0.01, "c": 0.55}}, "structure": {"cell": {"a": 4.815, "b": 7.141, "c": 7.882, "alpha": 89.67, "beta": 87.43, "gamma": 73.3}, "sites": [["Sr", "1a", 0, 0, 0], ["V", "1b", 0, 0, 0.5], ["V", "1e", 0.5, 0.5, 0], ["P", "2i", 0.0283, 0.384, 0.2472], ["P", "2i", 0.382, 0.2266, 0.7039], ["O", "2i", 0.085, 0.2012, 0.3507], ["O", "2i", 0.1202, 0.6482, 0.9152], ["O", "2i", 0.1773, 0.0977, 0.7096], ["O", "2i", 0.1976, 0.4432, 0.6507], ["O", "2i", 0.301, 0.4426, 0.2073], ["O", "2i", 0.3824, 0.8276, 0.4332], ["O", "2i", 0.4884, 0.237, 0.8841]], "relaxed_in": "r²SCAN+U (U = 1 eV on V)", "starting_structure": "a calculated one from the Materials Project"}, "ground_state": {"method": "r²SCAN+U", "program": "dft", "energy_above_hull_meV_per_atom": 0, "magnetic_order": "ferromagnetic", "kind_of_order_is_decided_in_this_method": false}, "notes_on_the_results": {"notes": ["The lines at 91, 94, 150, 254, 414, 934, 994, 1037, 1042, 1140, 1142 and 1250 cm⁻¹ move too unevenly on the two sides to have a single slope. Squeezing and stretching give Grüneisen parameters of −0.09 and −1.85 at 91 cm⁻¹; 0.20 and −2.66 at 94 cm⁻¹; −2.66 and −0.71 at 150 cm⁻¹; −0.75 and 0.81 at 254 cm⁻¹; 0.40 and 0.79 at 414 cm⁻¹; −0.16 and 0.21 at 934 cm⁻¹; −0.35 and 0.02 at 994 cm⁻¹; −0.23 and 0.15 at 1037 cm⁻¹; −0.04 and 0.27 at 1042 cm⁻¹; −0.05 and 0.11 at 1140 cm⁻¹; −0.07 and 0.13 at 1142 cm⁻¹; −0.34 and 0.00 at 1250 cm⁻¹. Any other figure for such a line is the mean of the two sides', and counts as no value.", "A separate calculation of its harmonic spectrum, by frozen waves, found no imaginary mode at its own wavevectors.", "The remaining notes are on the crystal's structure and ground state.", "The magnetic order is undecided, since the lowest states are too close to rank with confidence.", "The gap depends on the order: in r²SCAN+U and on the same k-points, another state, with opposed spins and no net moment, has a gap that is 0.07 eV wider."]}, "run_times": {"this_property": ["r²SCAN+U relaxation in a fixed cell, 11 runs (21 atoms, 160 k-points, spin-polarised): from 60 s (2 steps) to 2.5 min (6 steps) on 16 vCPUs, summing to 18 min.", "r²SCAN+U finite-difference Γ-point phonons with their ground state, 3 runs (21 atoms, 60 k-points, spin-polarised): 31 to 97 min each on 16 vCPUs, summing to 3.6 h.", "Together these used 63 vCPU-hours."]}}